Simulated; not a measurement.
{"fragment": "O2", "formula": "O2", "face": "HfN(100)", "about": "Part of a network of reactions for the thermal atomic layer deposition of HfN on itself. The slab was cut from the crystal at rev-vdW-DF2's lattice (a = 4.529 Å), and is 6.9 Å thick, with its lowest 50% of atoms held and Hf and N outermost. In rev-vdW-DF2 it had the lowest surface energy of 6 endings with the film's own formula, of 6 low-index faces that aren't polar, each in its smallest cell. In rev-vdW-DF2's tests of this slab with Cl, CO and an adatom, a finer k-mesh than the energies' moved an energy of adsorption by up to 0.02 eV (1.1%), a wider cell (where the site was the same) by 0.01 eV (0.6%), and more held layers by 0.07 eV (3.0%), where the percentages are of those energies' mean size. Its low work function can bring the program's warning of density in the vacuum, but 7.5 Å more vacuum moved the energies of NH₃, NH₂ and Br by at most 0.001 eV (0.1% of their binding). Vibrations are taken on a rigid slab, so by the reduced mass the stretch of a bond to one of its N, other than H's, can be a quarter or more too low.", "method": "Plane-wave PAW DFT. rev-vdW-DF2 made the structures and vibrations, from starts that learned potentials proposed, and r²SCAN+rVV10, optB88-vdW and RPBE are single points on those structures. optB88-vdW is close kin to rev-vdW-DF2, so their agreement shows little, and RPBE has no dispersion, so it binds large fragments too weakly. A star marks what is adsorbed. Each fragment is alone in its cell on a clean face, where a film that grows is crowded and rough. Energies are electronic, with no zero-point energy unless they say so. The slab is Hf40N40, with its lowest 40 atoms held, in a cell of 1.03 nm² by 22.5 Å, with a dipole correction. Its k-mesh is 2×2 shifted for structures and 3×3 for energies, which are extrapolated from a Gaussian smearing of 0.2 eV. Each energy had a search for lower electronic states. rev-vdW-DF2's also tested for a magnet, and the other methods have spin only where it found one. Free molecules and solids were relaxed in rev-vdW-DF2 too, in cells and meshes of their own, and each method has one cutoff for them and the slab. Atoms count as bonded within 1.22 times the sum of their covalent radii plus 0.1 Å, and hollows of different stacking aren't told apart. Wavenumbers are with the slab held still, so by the reduced mass the stretch of a bond to one of its atoms is too low, by up to about half where that atom is much the lighter.", "search": "The learned potential PET-MAD relaxed 40 starts, which were made by bringing the free molecule down onto the face, and as that could put its centre on the slab, 24 more that were docked. It then tried 16 changes to the lowest. Another learned potential relaxed 48 more starts. DFT relaxed 2 of the proposed structures.", "known_errors": ["Against 9 binding energies of H, O and small molecules on Ru, Rh and Ir, derived from measurements, the mean absolute error was 0.33 eV (29% of the mean size) in rev-vdW-DF2, 0.49 (43%) in r²SCAN+rVV10, 0.33 (29%) in optB88-vdW and 0.29 (25%) in RPBE. In rev-vdW-DF2, all of them were too strong. RPBE's error is mostly that of NH₃ and two alkanes, which it binds too weakly or not at all. In rev-vdW-DF2, 7 differences between them of over 0.2 eV (0.61 on average) were 25% off, and 100% had the right sign. So rev-vdW-DF2 missed our pass mark (0.2 eV and 25%, with differences under 50% off and 85% right in sign). Trends between faces are barely tested. No measured case had a halogen, a precursor or a large ligand, or was on Mo or a compound.", "A random 75 early fragments were searched again, about three times as hard and from another seed. In rev-vdW-DF2 that found a state over 0.1 eV lower (3% of a mean formation energy) in 6 of them, by at most 0.8 eV. The larger ones among them had had about 50 to 65 starts on PET-MAD, where later ones have 112."], "first_starts_that_became_something_else_on_PET-MAD": {"2 O*": 2}, "adsorption_energy_eV": {"reaction": "O2(g) → O2*", "unpaired_electrons_in_the_gas": 2, "rev-vdW-DF2": -4.17, "r²SCAN+rVV10": -4.48, "optB88-vdW": -4.39, "RPBE": -3.6, "range": "0.88 eV, 21% of their mean size (0.31 eV without RPBE)", "signs": "agree"}, "formation_energy_eV": {"reaction": "2 H2O(g) → O2* + 2 H2(g)", "rev-vdW-DF2": 0.68, "r²SCAN+rVV10": 0.49, "optB88-vdW": 0.38, "RPBE": 1.12, "range": "0.74 eV, 111% of their mean size (0.30 eV without RPBE)", "signs": "agree"}, "desorption": {"about": "Whole, by detailed balance with an ideal gas, assuming that every collision sticks with no barrier, on 15 sites a nm². It may react sooner. The adsorbate's atoms vibrate harmonically on a rigid slab, with imaginary modes and those under 50 cm⁻¹ raised to that, which understates the entropy of what is loosely bound.", "°C": [200, 300, 400], "rev-vdW-DF2_zero_point_change_on_adsorbing_eV": 0.05, "free_energy_of_adsorption_at_10_Pa_eV": {"rev-vdW-DF2": [-2.93, -2.68, -2.43], "r²SCAN+rVV10": [-3.25, -3.0, -2.75], "optB88-vdW": [-3.16, -2.91, -2.66], "RPBE": [-2.37, -2.12, -1.87]}, "log10_rate_constant_per_s": {"rev-vdW-DF2": [-27.1, -19.5, -14.1], "r²SCAN+rVV10": [-30.4, -22.2, -16.5], "optB88-vdW": [-29.5, -21.4, -15.8], "RPBE": [-21.1, -14.5, -9.9], "range": [9.3, 7.7, 6.6], "range_without_RPBE": [3.3, 2.7, 2.4]}}, "in_rev-vdW-DF2": {"bonded": "O to 1 Hf (×2)", "bonds_to_the_slab_Å": {"O1–Hf(s)": [2.04], "O2–Hf(s)": [2.04]}, "own_bonds_Å": {"O1–O2": 1.46}, "bader_charge_e": -1.25, "bader_charges_e": {"O1": -0.62, "O2": -0.62}, "work_function_eV": {"clean": 2.87, "with_it": 3.6}, "d_band_centre_of_the_bonded_atoms_when_clean_eV": 1.44, "largest_move_of_a_slab_atom_Å": 0.25, "wavenumbers_cm-1": "158 210 274 421 451 827", "poses_and_their_eV_above_it_on_the_structures_mesh": [["O to 1 Hf (×2)", 0.0], ["O to 1 Hf (×2)", 0.26]], "structure_Å": "O1 0.00 0.00 1.97; O2 -0.46 1.38 1.97; Hf(s) 0.26 -0.80 0.11; Hf(s) -0.73 2.18 0.11"}, "run_times": ["a search for a fragment's poses with the learned potential PET-MAD (82 atoms): 185 s on 16 vCPUs (AMD EPYC).", "relaxations with a learned potential, and not DFT (82 atoms): 8 s on one shared H100.", "rev-vdW-DF2 relaxation of a slab, 3 runs (80 to 82 atoms): 41 to 117 s each on 16 vCPUs (AMD EPYC, Intel Xeon).", "rev-vdW-DF2 single point on a slab, with a search for lower electronic states, 3 runs (80 to 82 atoms): 29 to 543 s each on 16 vCPUs (AMD EPYC, Intel Xeon).", "r²SCAN+rVV10 single point on a slab, with a search for lower electronic states, 2 runs (80 to 82 atoms): 227 to 399 s each on 16 vCPUs (AMD EPYC, Intel Xeon).", "optB88-vdW single point on a slab, with a search for lower electronic states, 2 runs (80 to 82 atoms): 115 to 164 s each on 16 vCPUs (Intel Xeon).", "RPBE single point on a slab, with a search for lower electronic states, 2 runs (80 to 82 atoms): 51 to 78 s each on 16 vCPUs (AMD EPYC).", "rev-vdW-DF2 force constants of an adsorbate by finite differences in the DFT code (82 atoms): 208 s on 16 vCPUs (AMD EPYC)."]}